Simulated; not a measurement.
{"formula": "Zr2SbP", "space_group": "P6_3/mmc", "property": "plasma frequency and Fermi velocity", "method": {"name": "r²SCAN", "program": "The DFT code and BoltzTraP2 26.3.1", "known_error": "In our tests on 28 metals, its plasma frequencies missed the measured ones by 13% in the median and were mostly too high, most of all in the magnets Fe and FeSn, at 1.7 and 2.6 times the measured."}, "notes": ["BoltzTraP2 interpolated the bands from 1664 irreducible k-points. The sums over the Fermi surface are at 300 K, without spin–orbit coupling. The plasma frequency is Drude's, unscreened. All electrons are taken to have one mean free path λ, which isn't calculated. Correlations that make electrons heavier are left out."], "structure": {"cell": {"a": 3.843, "c": 13.326}, "sites": [["Zr", "4f", "1/3", "2/3", 0.6029], ["Sb", "2c", "1/3", "2/3", 0.25], ["P", "2a", 0, 0, 0]], "relaxed_in": "r²SCAN", "starting_structure": "a calculated one from the Materials Project"}, "values": {"plasma_frequency_eV": 2.53, "rms_fermi_velocity_1e5_m_per_s": 4.5, "resistivity_times_mean_free_path_1e-16_ohm_m2": 38.1, "lowest_plasma_frequency_eV": 2.35, "highest_plasma_frequency_eV": 2.61, "resistivity_times_mean_free_path_along_best_axis_1e-16_ohm_m2": 35.1, "resistivity_times_mean_free_path_along_worst_axis_1e-16_ohm_m2": 46.1}, "ground_state": {"method": "r²SCAN", "program": "dft", "energy_above_hull_meV_per_atom": 0, "magnetic_order": "none"}, "notes_on_the_results": {"notes": ["The plasma frequency is 2.61 eV in the ab plane and 2.35 along c, with a root mean square of 2.53.", "The resistivity times λ is 35.1 × 10⁻¹⁶ Ω m² in the ab plane and 46.1 along c, with a harmonic mean of 38.1."]}, "run_times": {"this_property": ["r²SCAN single point with band energies, 2 runs (8 atoms, 300 k-points): 16 s (bands at 57 k-points) and 18 s (bands at 99 k-points) on 4 vCPUs (Intel Xeon).", "r²SCAN single point with band energies, 7 runs (8 atoms, 300 k-points): from 9 s (bands at 320 k-points) to 69 s (bands at 1,664 k-points) on 16 vCPUs, summing to 2.7 min.", "BoltzTraP2, band interpolation and Boltzmann transport, 5 runs (8 atoms): from 5 s (8 bands, 57 irreducible k-points) to 22 s (8 bands, 1,664 irreducible k-points) on 4 vCPUs (Intel Xeon), summing to 45 s.", "Together these used 48 vCPU-minutes."]}}